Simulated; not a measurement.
{"formula": "CrMn6P4", "space_group": "P-6m2", "property": "magnetic ground state among collinear orders", "method": {"name": "r²SCAN", "program": "our DFT code", "known_error": "On metals of V to Ni other than oxides and halides in our tests, it told rightly whether a magnet has a net moment or is an antiferromagnet in 82 of 96, made strong magnets' net moments 14% too large on average, and gave moments to 13 of 22 that have no magnetic order. Its competing phases and elements may have used any of our builds. Put on one zero, their energies agreed within 0.13 meV per atom in nine of ten, but about one magnetic run in fifty ended in another state."}, "notes": ["The moments are spins alone, and a site's is that within a sphere whose radius is about 0.4 of its atom's shortest bond.", "A label such as Mn1 counts that element's sites, in the structure's order.", "Moments that are too large can reverse the polarisation's sign, as they do in iron.", "r²SCAN puts the magnetic metals Cr, Fe and Co too low in energy beside many of their compounds, so one that has been made can seem unstable, most of all where that element is among its competing phases.", "In our tests r²SCAN made most magnetic metals' net moments too large, a few by over half. A weak moment can be several times too large, and even a large one may not be real."], "caution": "Some of these results are doubtful; see the notes after them.", "values": {"magnetic_order": "ferromagnetic", "kind_of_order_is_decided_in_this_method": false, "net_moment_μB_per_formula_unit": 18.51, "magnetisation_T": 1.56, "site_moments_μB": {"Cr": 3.25, "Mn1": 2.9, "Mn2": 2.22, "P1": -0.13, "P2": -0.14}, "spin_polarisation_at_fermi_level_percent": -12, "list_of_orders": [{"order": "parallel spins", "energy_meV_per_magnetic_atom": 0}, {"order": "spins opposed in none of the Mn1–Mn2 pairs at 2.69 Å, none of the Mn2–Mn2 pairs at 2.76 Å, 2/3 of the Mn1–Mn1 pairs at 2.77 Å and 1/3 of the Cr–Mn2 pairs at 2.93 Å", "energy_meV_per_magnetic_atom": 8.9}, {"order": "Cr opposed to Mn (spins opposed in none of the Mn1–Mn2 pairs at 2.69 Å, none of the Mn2–Mn2 pairs at 2.76 Å, none of the Mn1–Mn1 pairs at 2.77 Å and all of the Cr–Mn2 pairs at 2.93 Å)", "energy_meV_per_magnetic_atom": 71}, {"order": "spins opposed in all of the Mn1–Mn2 pairs at 2.69 Å, none of the Mn2–Mn2 pairs at 2.76 Å, none of the Mn1–Mn1 pairs at 2.77 Å and all of the Cr–Mn2 pairs at 2.93 Å", "energy_meV_per_magnetic_atom": 93}]}, "structure": {"cell": {"a": 6.961, "c": 3.286}, "sites": [["Cr", "1a", 0, 0, 0], ["Mn", "3j", 0.5342, 0.4658, 0], ["Mn", "3k", 0.2013, 0.7987, 0.5], ["P", "1c", "1/3", "2/3", 0], ["P", "3k", 0.8291, 0.1709, 0.5]], "relaxed_in": "r²SCAN", "starting_structure": "a calculated one from the Alexandria database"}, "ground_state": {"method": "r²SCAN", "program": "our DFT code", "energy_above_hull_meV_per_atom": 45}, "repeats": [{"of": "relaxation and ground state", "report": ["VASP relaxed CrMn₆P₄ again in r²SCAN, from our DFT code's structure but with its own starting spins, with VASP's own PAW files and energies of the elements. Our DFT code's values are in brackets.", "It has space group P-6m2, with a = 6.966 Å (6.961 Å), c = 3.287 Å (3.286 Å), and no atom shifted by more than 0.002 Å within the cell.", "Formation energy: −0.506 eV per atom (−0.512).", "Volume: 12.56 Å³ per atom (12.53).", "Gap: 0.00 eV (0.00).", "Net moment: 18.54 μB per formula unit (18.51).", "Largest site moment: 3.25 μB (3.25).", "Magnetism: undecided, since the lowest states are too close to rank with confidence. One has opposed spins and no net moment, and the results here are for another, which is ferromagnetic, with a net moment of 18.54 μB per formula unit (μ₀M = 1.564 T). The moments within atomic spheres, whose radii are about 0.4 of each atom's shortest bond and so grow with it, are Cr 3.25, Mn1 2.91, Mn2 2.23, P1 −0.13, P2 −0.14 μB.", "This is the lowest state found from 15 collinear starts. On the structure relaxed from parallel spins, rougher runs with fewer k-points give the states these energies in meV per Cr or Mn atom, by the share of pairs that are opposed: parallel, 0; none of Mn1–Mn2 at 2.69 Å, none of Mn2–Mn2 at 2.76 Å, 2/3 of Mn1–Mn1 at 2.77 Å and 1/3 of Cr–Mn2 at 2.93 Å, +8.3; 1/3 of Mn1–Mn2 at 2.69 Å, none of Mn2–Mn2 at 2.76 Å, 2/3 of Mn1–Mn1 at 2.77 Å and none of Cr–Mn2 at 2.93 Å, +67; Cr opposed to Mn (none of Mn1–Mn2 at 2.69 Å, none of Mn2–Mn2 at 2.76 Å, none of Mn1–Mn1 at 2.77 Å and all of Cr–Mn2 at 2.93 Å), +70; all of Mn1–Mn2 at 2.69 Å, none of Mn2–Mn2 at 2.76 Å, none of Mn1–Mn1 at 2.77 Å and all of Cr–Mn2 at 2.93 Å, +88. With each relaxed and with the full k-points, the best other state lies 2.4 meV per Cr or Mn atom higher. The list leaves out further states, from +70 up."], "run_times": {"this_calculation": ["VASP, r²SCAN single point, 11 runs (11 atoms, spin-polarised, light settings): from 7.0 min (54 k-points) to 21 min (275 k-points) on 4 vCPUs (AMD EPYC), summing to 2.3 h.", "VASP, r²SCAN single point, 10 runs (spin-polarised): from 3.8 min (11 atoms, 250 k-points, light settings) to 41 min (22 atoms, 216 k-points) on 16 vCPUs, summing to 2.2 h.", "The learned potential PET-OMat, finite-difference Hessian to precondition DFT's relaxation, 6 runs: from 7 s to 11 s (both of those: 11 atoms) on 4 vCPUs (Intel Xeon), summing to 51 s.", "VASP, r²SCAN relaxation, 5 runs (spin-polarised): from 7.6 min (11 atoms, 225 k-points, 2 steps) to 53 min (22 atoms, 80 k-points, 5 steps) on 16 vCPUs (AMD EPYC), summing to 1.8 h.", "VASP, r²SCAN relaxation (22 atoms, 5×5×5 k-mesh, spin-polarised, 5 steps): 64 min on 32 vCPUs (AMD EPYC).", "VASP, r²SCAN single point with band energies (11 atoms, 432 k-points, bands at 98 k-points, spin-polarised): 14 min on 16 vCPUs (AMD EPYC).", "Together these used 111 vCPU-hours."]}}], "notes_on_the_results": {"notes": ["By their coarse meshes of k-points, the list's energies can be several meV off.", "The polarisation is averaged over about 0.1 eV, and is negative since it favours the minority spin.", "The magnetic order is undecided, since the lowest states are too close to rank with confidence. One of them has opposed spins and no net moment, and the values are for another.", "This is the lowest state found from 15 collinear starts. The list's distances and energies, per Cr or Mn atom, are from rougher runs with fewer k-points, on the structure relaxed from parallel spins. With the two compared states relaxed and with the full k-points, the best other state lies 2.1 meV per Cr or Mn atom higher. The list leaves out further states, from +76 up."]}}